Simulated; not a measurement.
{"material": "amorphous Al₉₀Sc₁₀ oxynitride with 27% N", "nominal_atomic_percent": {"Al": 38.77, "N": 15.37, "O": 41.56, "Sc": 4.31}, "how_its_cells_were_made": "The learned potential PET-MAD-S 1.6 cooled 6 melts of about 101 atoms (starting temperature 3400 to 4100 K) at 75 to 90 K/ps, with its pressure corrected to DFT's, to 45% of their starting temperature, and then to 300 K in a few ps. VASP, in r²SCAN+rVV10 without spin, then relaxed each glass's atoms and volume at 0 K. Springs kept the hot anions from pairing. So fast a quench leaves more disorder than a real glass has, and the composition may really crystallise or unmix.", "cell": "Number 2 of 6. One cell's values scatter about the glass's.", "atoms_in_the_cell": {"Al": 39, "N": 16, "O": 42, "Sc": 5}, "structure": {"method": "A learned potential's quench, last relaxed in r²SCAN+rVV10 by our DFT code.", "cubic_cell_side_angstrom": 10.382, "positions_angstrom": {"Al": [[0.75, 0.05, 8.74], [7.23, 4.24, 2.97], [7.43, 1.26, 5.71], [8.3, 7.54, 1.75], [6.07, 5.46, 0.37], [4.01, 7.99, 4.26], [5.23, 0.34, 0.28], [6.29, 1.23, 8.1], [0.75, 5.34, 7.87], [5.59, 2.29, 3.5], [4.14, 1.56, 5.73], [6.82, 4.86, 5.41], [3.15, 7.35, 8.49], [0.22, 5.29, 2.56], [8.38, 6.08, 8.17], [4.3, 9.46, 6.7], [4.18, 5.12, 3.82], [6.84, 8.66, 4.57], [3.13, 6.0, 1.59], [0.45, 3.13, 9.41], [1.27, 8.07, 2.9], [8.87, 3.34, 6.92], [2.86, 9.14, 0.36], [3.79, 4.67, 6.84], [8.7, 4.85, 0.21], [1.61, 6.45, 5.24], [9.53, 9.73, 4.09], [2.13, 2.95, 3.24], [9.18, 6.17, 5.28], [5.51, 8.0, 2.02], [3.36, 4.54, 9.45], [6.39, 8.06, 9.49], [1.53, 2.36, 6.62], [2.46, 1.89, 0.22], [8.51, 9.87, 10.09], [6.25, 4.16, 7.95], [5.95, 7.17, 7.02], [10.05, 2.4, 4.14], [1.74, 9.48, 5.94]], "N": [[8.38, 5.08, 6.59], [0.3, 3.44, 7.58], [2.06, 3.57, 10.12], [0.19, 3.45, 2.72], [5.33, 8.27, 5.68], [2.16, 8.08, 4.58], [5.69, 4.13, 4.04], [7.14, 2.7, 7.31], [5.58, 5.39, 6.66], [4.34, 6.74, 2.88], [7.15, 4.3, 1.19], [9.9, 5.78, 9.24], [6.59, 7.16, 0.68], [2.63, 5.62, 8.05], [1.38, 6.54, 1.83], [7.48, 7.65, 8.02]], "O": [[8.02, 5.31, 4.1], [1.43, 0.66, 7.23], [5.31, 1.28, 1.9], [4.75, 0.65, 7.35], [3.1, 5.42, 5.27], [2.12, 1.67, 1.94], [7.31, 0.14, 7.12], [2.77, 8.64, 7.27], [9.12, 8.4, 0.42], [0.24, 5.85, 4.25], [2.98, 4.43, 2.71], [3.45, 0.51, 10.22], [10.05, 0.83, 3.32], [7.16, 5.1, 9.19], [4.91, 7.78, 8.43], [9.88, 8.4, 3.0], [7.4, 2.45, 3.02], [0.8, 1.37, 9.92], [4.89, 9.26, 3.37], [7.11, 8.14, 2.92], [8.63, 0.79, 0.83], [1.34, 9.12, 9.7], [3.27, 10.38, 5.39], [5.81, 1.45, 5.05], [4.31, 5.26, 0.38], [3.24, 2.92, 6.51], [6.72, 9.77, 9.84], [6.01, 1.71, 9.78], [8.2, 7.68, 5.38], [3.74, 2.09, 3.9], [1.28, 2.47, 4.87], [2.2, 9.32, 2.02], [10.36, 9.51, 5.66], [8.92, 2.28, 5.47], [9.44, 10.0, 8.59], [7.89, 10.13, 4.71], [9.22, 5.97, 1.56], [0.4, 6.5, 6.56], [4.64, 9.11, 0.86], [4.62, 3.86, 8.46], [9.38, 3.22, 0.04], [2.85, 7.37, 10.25]], "Sc": [[8.64, 9.09, 6.91], [3.59, 0.28, 2.85], [10.3, 1.73, 1.51], [0.46, 7.3, 0.07], [7.23, 2.24, 0.97]]}}, "density": {"method": "The volume that VASP's r²SCAN+rVV10 gave after the learned potential's quench.", "known_error": "It was 4% from the measured density (root mean square) in 45 oxide glasses and dense films.", "g_per_cm3": 3.22}, "thermal_conductivity": {"method": "Calculated by the harmonic theory of Allen and Feldman, in r²SCAN+rVV10 without spin, by our plane-wave PAW DFT code. That relaxed the cell's atoms again at its volume, to 0.003 eV/Å, and found its force constants by perturbation theory, at 500 eV and Γ. They were interpolated to 4×4×4 wavevectors, with the long-ranged forces of the Born charges. A mode's diffusivity sums its couplings to the others by the heat flux, and we gave that sum's delta function a Gaussian's standard deviation of 1.5 meV, which is four spacings of the lower half of the modes. The modes have Bose–Einstein statistics, and the structure is frozen at every temperature. Anharmonicity, the long free paths of sound waves, any electrons' heat and a film's interfaces are left out.", "known_error": "It usually reads low, and it failed its check on films. For about 55 bulk oxide glasses at room temperature, it gave a median 0.8 of the measured value, and 0.65 to 1.1 for eight in ten. About a quarter of those were measured as diffusivities, which we multiplied by our own heat capacities. For 19 oxide and nitride films the median was 0.8 too, but that range was 0.5 to 1.6, and it predicted the changes between one laboratory's films no better than assuming none. In–Zn and In–Ga–Zn oxides read 0.45 to 0.75, and no oxide of Hf or Zr could be checked. Other temperatures are nearly unchecked, and the cold values can be much lower still, as Si₃N₄'s was at 100 K.", "at_300_k_w_per_m_k": 1.5, "along_x_y_and_z_at_300_k_w_per_m_k": [1.59, 1.37, 1.53], "by_temperature_w_per_m_k": {"100 K": 0.567, "150 K": 0.906, "200 K": 1.17, "250 K": 1.36, "300 K": 1.5, "400 K": 1.68, "500 K": 1.78, "600 K": 1.85}}, "dielectric_response": {"method": "Perturbation theory in r²SCAN+rVV10 by our DFT code, on a shifted 2×2×2 mesh, with the ions' part from the harmonic modes at Γ. One soft mode can dominate that part in a cell.", "known_error": "These weren't themselves checked against measurements. In 356 oxide cells both constants were a median 2% above those of a method in VASP, whose static constant erred by about 25% against measured oxides. That one was 1.6 to 1.8 times too high for five of nine films with much La or Zr, and only 0.4 to 0.6 of the four highest measured constants, those of Nb₂O₅, SrTa₂O₆, LaLuO₃ and a bismuth borate.", "electronic_dielectric_constant": 3.45, "static_dielectric_constant": 12.1, "mean_born_charges_e": {"Al": 2.7, "N": -2.32, "O": -2.04, "Sc": 3.48}}, "run_times": ["r²SCAN+rVV10 relaxation, perturbation theory with a field and Allen–Feldman sums in our DFT code (102 atoms): 435 s on 16 vCPUs (AMD EPYC)."]}